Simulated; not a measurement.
{"formula": "TaMo2Te6", "space_group": "C2/m", "property": "plasma frequency and Fermi velocity", "method": {"name": "r²SCAN+rVV10", "program": "The DFT code and BoltzTraP2 26.3.1", "known_error": "In our tests on 28 metals, its plasma frequencies missed the measured ones by 13% in the median and were mostly too high, most of all in the magnets Fe and FeSn, at 1.7 and 2.6 times the measured."}, "notes": ["BoltzTraP2 interpolated the bands from 662 irreducible k-points. The sums over the Fermi surface are at 300 K, without spin–orbit coupling, averaged over magnetic domains. The plasma frequency is Drude's, unscreened. All electrons are taken to have one mean free path λ, which isn't calculated. Correlations that make electrons heavier are left out.", "These are the figures of the magnetic order that is given, and can change much with that order."], "caution": "Some of these results are doubtful; see the notes after them.", "values": {"plasma_frequency_eV": 0.95, "rms_fermi_velocity_1e5_m_per_s": 2.04, "resistivity_times_mean_free_path_1e-16_ohm_m2": 118, "lowest_plasma_frequency_eV": 0.6, "highest_plasma_frequency_eV": 1.16, "resistivity_times_mean_free_path_along_best_axis_1e-16_ohm_m2": 82.1, "resistivity_times_mean_free_path_along_worst_axis_1e-16_ohm_m2": 265}, "structure": {"cell": {"a": 15.524, "b": 3.575, "c": 9.648, "beta": 117.17}, "sites": [["Ta", "2a", 0, 0, 0], ["Mo", "4i", 0.3643, 0, 0.7121], ["Te", "4i", 0.0111, 0, 0.3032], ["Te", "4i", 0.2929, 0, 0.3857], ["Te", "4i", 0.3535, 0, 0.9756]], "relaxed_in": "r²SCAN+rVV10", "starting_structure": "a calculated one from the Open Quantum Materials Database"}, "ground_state": {"method": "r²SCAN+rVV10", "program": "dft", "energy_above_hull_meV_per_atom": 60, "magnetic_order": "antiferromagnetic", "kind_of_order_is_decided_in_this_method": false}, "notes_on_the_results": {"notes": ["The plasma frequency is 1.16 eV along b, 0.99 at 2° from a and 0.60 at 2° from the normal to the ab plane, with a root mean square of 0.95. On their own k-mesh, these sums have 0.22 states per eV and atom at the Fermi level.", "The resistivity times λ is 82.1 × 10⁻¹⁶ Ω m² along b, 105 along a and 265 normal to the ab plane, with a harmonic mean of 118.", "In this method it has few carriers, whose number rests on a slight overlap of the bands, so these figures are only rough.", "The remaining notes are on the crystal's structure and ground state.", "The magnetic order is undecided, since the lowest states are too close to rank with confidence. Only some starts reach its moments, and DFT often gives such a metal moments that the real one lacks, so this one's may not be real."]}, "run_times": {"this_property": ["r²SCAN+rVV10 single point with band energies, 6 runs (18 atoms, 200 k-points, spin-polarised): from 69 s (bands at 88 k-points) to 3.0 min (bands at 320 k-points) on 16 vCPUs (AMD EPYC), summing to 15 min.", "BoltzTraP2, band interpolation and Boltzmann transport, 3 runs (18 atoms, 12 bands): from 3 s (88 irreducible k-points) to 6 s (662 irreducible k-points) on 4 vCPUs (AMD EPYC), summing to 13 s.", "Together these used 4.0 vCPU-hours."]}}